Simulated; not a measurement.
{"formula": "Na2CuF5", "space_group": "Imm2", "property": "electric field gradients and quadrupole couplings", "method": {"name": "r²SCAN", "program": "dft", "known_error": "In our tests on 74 crystals, none a known magnet or with a U, 83 quadrupole couplings lay typically 10% from the measured ones, but small ones can be far off, and in four salts with nearly degenerate d orbitals Fe's Mössbauer splittings were mostly 1.6 to 3 times too large."}, "notes": ["The gradients are for atoms at rest. Vzz is the tensor's principal value of largest size. A coupling is the size of eQVzz/h, for the isotope's tabulated quadrupole moment Q (Stone, IAEA, INDC(NDS)-0833, 2021). A site's number counts its element's sites in the structure's order.", "The gradients are those of the magnetic state, whose order, uneven filling of the orbitals or slight distortion can give a site a gradient or an asymmetry that the structure's symmetry forbids. Where it makes a site's atoms differ, the largest is given. An NQR line leaves out the hyperfine field of that order, which would split it.", "The remaining notes are on the crystal's structure and ground state.", "r²SCAN can choose the wrong magnetic order, or give one to a crystal that really has none."], "caution": "The crystal's structure or ground state is in some doubt; see the notes after the results.", "values": {"sites": {"Na": {"Vzz_1e21_V_per_m2": -0.75, "asymmetry": 0.71, "isotope": "23Na", "quadrupole_coupling_size_MHz": 1.9, "highest_NQR_line_MHz": 1.03}, "Cu": {"Vzz_1e21_V_per_m2": 8.49, "asymmetry": 0.37, "Vzz_axis": "along a (towards a neighbouring F)", "isotope": "63Cu", "quadrupole_coupling_size_MHz": 45.2, "highest_NQR_line_MHz": 23.1}, "F1": {"Vzz_1e21_V_per_m2": 13.5, "asymmetry": 0.2}, "F2": {"Vzz_1e21_V_per_m2": 13.2, "asymmetry": 0.03}, "F3": {"Vzz_1e21_V_per_m2": 20.1, "asymmetry": 0.05}, "F4": {"Vzz_1e21_V_per_m2": 12.2, "asymmetry": 0.02}}}, "structure": {"cell": {"a": 3.787, "b": 8.217, "c": 7.525}, "sites": [["Na", "4d", 0, 0.2691, 0], ["Cu", "2a", 0, 0, 0.2956], ["F", "2a", 0, 0, 0.0496], ["F", "2a", 0, 0, 0.5433], ["F", "2b", 0, 0.5, 0.8053], ["F", "4d", 0, 0.2283, 0.3031]], "relaxed_in": "r²SCAN", "starting_structure": "a calculated one from the Alexandria database"}, "ground_state": {"method": "r²SCAN", "program": "dft", "energy_above_hull_meV_per_atom": 60, "magnetic_order": "antiferromagnetic"}, "notes_on_the_results": {"notes": ["By Löwdin's projections, Cu's d orbitals hold 8.80 electrons, and dxy + dx²−y² − (dxz + dyz)/2 − dz² is +0.07, with z along the axis of Vzz. These counts move charge from anions to cations, so they compare only between sites with like neighbours, and to about 0.03 electron. A positive imbalance makes Vzz more positive, but uneven p orbitals, which aren't counted, often outweigh it.", "The remaining notes are on the crystal's structure and ground state.", "Started from a learned potential's guess instead, DFT relaxes the crystal into another form, with space group Immm and 14.41 Å³ per atom, which is 11 meV per atom lower, and which the energy above the hull doesn't count.", "Without a U, the gap in r²SCAN of a compound with moments on an open d shell can be several times too narrow."]}, "run_times": {"this_property": ["r²SCAN single point with electric field gradients (16 atoms, 175 k-points, spin-polarised): 37 s on 16 vCPUs (Intel Xeon).", "r²SCAN single point (16 atoms, 175 k-points, spin-polarised): 20 s on 16 vCPUs (AMD EPYC).", "Together these used 15 vCPU-minutes."]}}